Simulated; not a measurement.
{"formula": "CrNiPd4", "space_group": "C2/m", "property": "orbital make-up of the electronic states", "method": {"name": "r²SCAN, with Löwdin's projections of the states", "program": "our DFT code", "known_error": "In our tests on 61 crystals, our DFT code and VASP agreed within 0.05 eV on a centre and 1 point on a share nine times in ten, but another choice of orbitals often changes a share by 10 to 60% of itself, and typically moves a centre by 0.1 eV, or by 0.3 for an early metal's d and 0.7 for a metal's p."}, "notes": ["Our DFT code projects the states on free atoms' orbitals, made orthogonal by Löwdin's method, and our own script averages over energy, so counts and shares are approximate.", "A shell's centre is the mean energy of the middle 80% of its filled states, over all its element's atoms, and its marks are the means around their 10% and 90% points. Its count includes its share of the bonds, so a formally empty shell has one too.", "Energies are from the Fermi level, and states are counted down to −12 eV, or −17 for Cr 3d. A shell may have gaps between its marks, so its centre is a mean and needn't be a level. Weight in a distant band can pull a mark far out, and the centre too.", "Densities of states are of both spins, and are converged to about 5%, except beside narrow peaks and in dips. Those at the Fermi level are averaged over about 0.1 eV, so beside a steep edge they take in its tail.", "The rest of the states lies in shells that aren't named, such as most elements' outer s, or in no orbital, as between the atoms. Most metals' empty p shells aren't projected on, so their neighbours' counts and shares take in part of that weight.", "The remaining notes are on the crystal's structure and ground state.", "r²SCAN puts the magnetic metals Cr, Fe and Co too low in energy beside many of their compounds, so one that has been made can seem unstable, most of all where that element is among its competing phases.", "r²SCAN can give a metal moments that are too large, or that the real one lacks, and can choose the wrong order."], "caution": "The crystal's structure or ground state is in some doubt; see the notes after the results.", "structure": {"cell": {"a": 8.852, "b": 3.674, "c": 5.529, "beta": 108.45}, "sites": [["Cr", "2a", 0, 0, 0], ["Ni", "2c", 0, 0, 0.5], ["Pd", "4i", 0.3397, 0, 0.6681], ["Pd", "4i", 0.3389, 0, 0.1724]], "relaxed_in": "r²SCAN", "starting_structure": "a calculated one from the Alexandria database"}, "values": {"filled_shells": {"Cr 3d": {"electrons_per_atom": 4.8, "centre_eV": -1.9, "lower_mark_eV": -4.4, "upper_mark_eV": -0.3}, "Ni 3d": {"electrons_per_atom": 8.7, "centre_eV": -1.87, "lower_mark_eV": -3.9, "upper_mark_eV": -0.5}, "Pd 4d": {"electrons_per_atom": 9.3, "centre_eV": -2.91, "lower_mark_eV": -4.8, "upper_mark_eV": -0.8}}, "states_at_the_fermi_level_per_eV_per_atom": 0.87, "mean_states_per_eV_per_atom_in_ranges_from_the_fermi_level": {"−1.5 to 0 eV": 1.63, "−0.3 to 0 eV": 1.16, "0 to 0.3 eV": 0.99, "0 to 1.5 eV": 0.52}, "shares_at_the_fermi_level_percent": {"Pd 4d": 42, "Cr 3d": 25, "Ni 3d": 24, "the rest": 9}, "states_at_the_fermi_level_per_eV_per_atom_of_its_element": {"Cr 3d": 1.28, "Ni 3d": 1.25, "Pd 4d": 0.55}}, "ground_state": {"method": "r²SCAN", "program": "our DFT code", "energy_above_hull_meV_per_atom": 51, "magnetic_order": "ferrimagnetic"}, "notes_on_the_results": {"notes": ["Within 1.5 eV of the Fermi level the density of states, per eV and atom and averaged over about 0.1 eV, is highest (2.06) at the lower end of that range. Within 1.5 eV of the Fermi level it is lowest (0.33) at +1.45 eV.", "The remaining notes are on the crystal's structure and ground state.", "A non-collinear magnetic order, of which none was calculated, is likely to be lower.", "In its magnetic order, a distortion strains the crystal by up to 0.4% and shifts atoms by up to 0.02 Å, which is averaged out in the structure that is given."]}, "run_times": {"this_property": ["Our DFT code, r²SCAN single point with density of states (12 atoms, 336 k-points, 1,980-point k-mesh for the density of states, spin-polarised): 3.4 min on 32 vCPUs (AMD EPYC).", "Our DFT code, r²SCAN single point with density of states (12 atoms, 1,080 k-points, 1,980-point k-mesh for the density of states, spin-polarised): 11 min on 16 vCPUs (AMD EPYC).", "Together these used 4.7 vCPU-hours."]}}